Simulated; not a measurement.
{"material": "amorphous P₀.₈Si₀.₂O₂.₄ on GaN", "family": "amorphous insulators on GaN and silicon carbide", "design": {"channel": "GaN", "host": "P", "guest": "Si", "share": 0.2, "nitrogen": 0}, "what": "one periodic stack of amorphous P₀.₈Si₀.₂O₂.₄ and GaN(0001), with two interfaces", "formula": "Ga120H18N120O93P28Si7", "method": "Quenched from the melt with the learned potential PET-MAD, and partly relaxed in r²SCAN with the channel's inner planes held. The barriers use this stack's line-up, HSE06 edges for the channel, and dielectric-dependent PBE0 edges for the vibrating glass. The channel is two mirrored halves, whose backs are capped with hydrogen and face each other across a gap.", "check_against_measurements": {"summary": "Barriers for holes were compared with 18 photoemission values from three groups, mostly of simple oxides on GaN. A change of insulator within one group's values was 0.63 eV off, against 1.03 eV for predicting no change, but among the metal oxides alone it was hardly better than predicting no change. Barriers for electrons failed the same check (1.6 eV off, no better than no change), and oxynitrides, the interface's own dipole and the other properties are unchecked.", "properties": {"barrier for holes": {"bar": "missed, with an error in a change of 0.63 eV, where 0.5 was allowed and predicting no change gives 1.03", "least_change_taken_as_resolved": "0.65 eV"}}, "failed": {"barrier for electrons": "an error in a change of 1.63 eV, against a bar of 0.50 and 1.60 for predicting no change"}}, "known_limit": "Against 12 measured cases on GaN and SiC, ten of this method's conduction edges were within about 0.8 eV, as often high as low. MgO's was about 3 eV too low, and that of an oxide of Al and Ti 1.5 eV too high. So a change in the barrier for electrons between insulators was no better than predicting none.", "caveats": ["By our own rule, a cell is partly crystallised if its cations' strongest Bragg peak is over half a perfect crystal's. Glassy ones have 0.15 to 0.4 of it, and some lie between.", "The hybrid's gaps of these glasses can miss those of real films by about 2 eV either way. Silica's is 9.9 eV against a measured 8.9 (Afanas'ev and Stesmans, 2000), and MgO's barriers on GaN are 2.3 eV for holes and 0.1 for electrons, against a measured 1.2 and 2.8 (Supardan and colleagues, 2019)."], "quench_ps": 13.8, "partly_crystallised": false, "strongest_bragg_peak_of_the_cations": 0.242, "barriers_ev": {"electrons": 4.945, "holes": 1.186}, "r2scan_gap_at_one_k_point_ev": 0.791, "largest_force_left_ev_angstrom": 0.348, "structure_from_learned_potential": {"lattice_angstrom": [[9.567, 5.524, 0.0], [-9.567, 5.524, 0.0], [0.0, 0.0, 50.772]], "sites_fractional": [["Ga", 0.9995, 0.493, 0.553], ["Ga", 0.172, 0.8359, 0.5535], ["Ga", 0.9982, 0.9969, 0.5521], ["Ga", 0.166, 0.3276, 0.5508], ["Ga", 0.337, 0.6678, 0.5529], ["Ga", 0.3351, 0.1642, 0.5481], ["Ga", 0.4966, 0.4957, 0.5513], ["Ga", 0.6683, 0.832, 0.5508], ["Ga", 0.502, 0.9999, 0.5519], ["Ga", 0.6735, 0.3326, 0.5545], ["Ga", 0.8339, 0.6633, 0.5526], ["Ga", 0.8341, 0.1597, 0.5527], ["N", 0.1671, 0.6653, 0.5419], ["N", 0.335, 0.9955, 0.5381], ["N", 0.1652, 0.1612, 0.5389], ["N", 0.331, 0.4989, 0.5395], ["N", 0.5018, 0.8337, 0.5398], ["N", 0.5064, 0.3336, 0.5401], ["N", 0.6653, 0.6621, 0.5403], ["N", 0.8343, 0.9967, 0.5382], ["N", 0.6697, 0.1651, 0.5405], ["N", 0.836, 0.4989, 0.54], ["N", 0.0026, 0.8309, 0.5412], ["N", 0.9997, 0.3264, 0.5397], ["Ga", 0.1664, 0.6665, 0.5023], ["Ga", 0.3334, 0.9982, 0.5005], ["Ga", 0.1654, 0.1656, 0.5007], ["Ga", 0.3329, 0.5003, 0.5011], ["Ga", 0.5002, 0.8337, 0.5013], ["Ga", 0.5025, 0.3342, 0.5013], ["Ga", 0.6669, 0.6662, 0.5015], ["Ga", 0.8337, 0.0003, 0.5007], ["Ga", 0.6673, 0.1668, 0.5019], ["Ga", 0.8335, 0.4995, 0.5018], ["Ga", 0.0007, 0.8331, 0.5019], ["Ga", 0.9994, 0.3321, 0.5014], ["N", 0.0, 0.5, 0.4889], ["N", 0.1667, 0.8333, 0.4889], ["N", 0.0, 0.0, 0.4889], ["N", 0.1667, 0.3333, 0.4889], ["N", 0.3333, 0.6667, 0.4889], ["N", 0.3333, 0.1667, 0.4889], ["N", 0.5, 0.5, 0.4889], ["N", 0.6667, 0.8333, 0.4889], ["N", 0.5, 0.0, 0.4889], ["N", 0.6667, 0.3333, 0.4889], ["N", 0.8333, 0.6667, 0.4889], ["N", 0.8333, 0.1667, 0.4889], ["Ga", 0.0, 0.5, 0.4503], ["Ga", 0.1667, 0.8333, 0.4503], ["Ga", 0.0, 0.0, 0.4503], ["Ga", 0.1667, 0.3333, 0.4503], ["Ga", 0.3333, 0.6667, 0.4503], ["Ga", 0.3333, 0.1667, 0.4503], ["Ga", 0.5, 0.5, 0.4503], ["Ga", 0.6667, 0.8333, 0.4503], ["Ga", 0.5, 0.0, 0.4503], ["Ga", 0.6667, 0.3333, 0.4503], ["Ga", 0.8333, 0.6667, 0.4503], ["Ga", 0.8333, 0.1667, 0.4503], ["N", 0.1667, 0.6667, 0.4377], ["N", 0.3333, 1.0, 0.4377], ["N", 0.1667, 0.1667, 0.4377], ["N", 0.3333, 0.5, 0.4377], ["N", 0.5, 0.8333, 0.4377], ["N", 0.5, 0.3333, 0.4377], ["N", 0.6667, 0.6667, 0.4377], ["N", 0.8333, 1.0, 0.4377], ["N", 0.6667, 0.1667, 0.4377], ["N", 0.8333, 0.5, 0.4377], ["N", 0.0, 0.8333, 0.4377], ["N", 1.0, 0.3333, 0.4377], ["Ga", 0.1667, 0.6667, 0.3992], ["Ga", 0.3333, 1.0, 0.3992], ["Ga", 0.1667, 0.1667, 0.3992], ["Ga", 0.3333, 0.5, 0.3992], ["Ga", 0.5, 0.8333, 0.3992], ["Ga", 0.5, 0.3333, 0.3992], ["Ga", 0.6667, 0.6667, 0.3992], ["Ga", 0.8333, 1.0, 0.3992], ["Ga", 0.6667, 0.1667, 0.3992], ["Ga", 0.8333, 0.5, 0.3992], ["Ga", 0.0, 0.8333, 0.3992], ["Ga", 1.0, 0.3333, 0.3992], ["N", 0.0, 0.5, 0.3866], ["N", 0.1667, 0.8333, 0.3866], ["N", 0.0, 0.0, 0.3866], ["N", 0.1667, 0.3333, 0.3866], ["N", 0.3333, 0.6667, 0.3866], ["N", 0.3333, 0.1667, 0.3866], ["N", 0.5, 0.5, 0.3866], ["N", 0.6667, 0.8333, 0.3866], ["N", 0.5, 0.0, 0.3866], ["N", 0.6667, 0.3333, 0.3866], ["N", 0.8333, 0.6667, 0.3866], ["N", 0.8333, 0.1667, 0.3866], ["Ga", 0.0, 0.5, 0.348], ["Ga", 0.1667, 0.8333, 0.348], ["Ga", 0.0, 0.0, 0.348], ["Ga", 0.1667, 0.3333, 0.348], ["Ga", 0.3333, 0.6667, 0.348], ["Ga", 0.3333, 0.1667, 0.348], ["Ga", 0.5, 0.5, 0.348], ["Ga", 0.6667, 0.8333, 0.348], ["Ga", 0.5, 0.0, 0.348], ["Ga", 0.6667, 0.3333, 0.348], ["Ga", 0.8333, 0.6667, 0.348], ["Ga", 0.8333, 0.1667, 0.348], ["N", 0.1667, 0.6667, 0.3354], ["N", 0.3333, 1.0, 0.3354], ["N", 0.1667, 0.1667, 0.3354], ["N", 0.3333, 0.5, 0.3354], ["N", 0.5, 0.8333, 0.3354], ["N", 0.5, 0.3333, 0.3354], ["N", 0.6667, 0.6667, 0.3354], ["N", 0.8333, 1.0, 0.3354], ["N", 0.6667, 0.1667, 0.3354], ["N", 0.8333, 0.5, 0.3354], ["N", 0.0, 0.8333, 0.3354], ["N", 1.0, 0.3333, 0.3354], ["H", 0.3333, 1.0, 0.3153], ["H", 0.1667, 0.1667, 0.3153], ["H", 0.3333, 0.5, 0.3153], ["H", 0.5, 0.8333, 0.3153], ["H", 0.6667, 0.6667, 0.3153], ["H", 0.6667, 0.1667, 0.3153], ["H", 0.8333, 0.5, 0.3153], ["H", 0.0, 0.8333, 0.3153], ["H", 1.0, 0.3333, 0.3153], ["Ga", 0.0045, 0.5011, 0.9995], ["Ga", 0.1646, 0.8304, 0.0026], ["Ga", 0.0002, 0.9978, 0.0009], ["Ga", 0.1643, 0.3302, 0.0014], ["Ga", 0.3308, 0.6725, 0.0007], ["Ga", 0.3405, 0.166, 0.9978], ["Ga", 0.4878, 0.497, 0.998], ["Ga", 0.6674, 0.8332, 0.0003], ["Ga", 0.5027, 0.9977, 0.0014], ["Ga", 0.6658, 0.3347, 0.9994], ["Ga", 0.8332, 0.6657, 0.0009], ["Ga", 0.8329, 0.166, 0.002], ["N", 0.1635, 0.6662, 0.0145], ["N", 0.3353, 0.9994, 0.0118], ["N", 0.1716, 0.1634, 0.0116], ["N", 0.3285, 0.5022, 0.0126], ["N", 0.5017, 0.8316, 0.0136], ["N", 0.4986, 0.3363, 0.0114], ["N", 0.6607, 0.6613, 0.0105], ["N", 0.8349, 0.9983, 0.0134], ["N", 0.6662, 0.1702, 0.0131], ["N", 0.834, 0.4984, 0.0114], ["N", 0.9973, 0.8317, 0.0144], ["N", 0.9988, 0.3316, 0.0129], ["Ga", 0.1662, 0.6662, 0.052], ["Ga", 0.3338, 0.0005, 0.051], ["Ga", 0.1678, 0.1658, 0.0508], ["Ga", 0.3333, 0.5009, 0.0511], ["Ga", 0.5001, 0.8328, 0.0516], ["Ga", 0.4996, 0.3339, 0.0505], ["Ga", 0.6653, 0.6656, 0.0505], ["Ga", 0.8337, 0.9994, 0.0516], ["Ga", 0.6667, 0.1677, 0.0514], ["Ga", 0.8339, 0.4995, 0.0507], ["Ga", 0.9996, 0.8332, 0.052], ["Ga", 0.0001, 0.3336, 0.0514], ["N", 0.0, 0.5, 0.0638], ["N", 0.1667, 0.8333, 0.0638], ["N", 0.0, 0.0, 0.0638], ["N", 0.1667, 0.3333, 0.0638], ["N", 0.3333, 0.6667, 0.0638], ["N", 0.3333, 0.1667, 0.0638], ["N", 0.5, 0.5, 0.0638], ["N", 0.6667, 0.8333, 0.0638], ["N", 0.5, 0.0, 0.0638], ["N", 0.6667, 0.3333, 0.0638], ["N", 0.8333, 0.6667, 0.0638], ["N", 0.8333, 0.1667, 0.0638], ["Ga", 0.0, 0.5, 0.1023], ["Ga", 0.1667, 0.8333, 0.1023], ["Ga", 0.0, 0.0, 0.1023], ["Ga", 0.1667, 0.3333, 0.1023], ["Ga", 0.3333, 0.6667, 0.1023], ["Ga", 0.3333, 0.1667, 0.1023], ["Ga", 0.5, 0.5, 0.1023], ["Ga", 0.6667, 0.8333, 0.1023], ["Ga", 0.5, 0.0, 0.1023], ["Ga", 0.6667, 0.3333, 0.1023], ["Ga", 0.8333, 0.6667, 0.1023], ["Ga", 0.8333, 0.1667, 0.1023], ["N", 0.1667, 0.6667, 0.1149], ["N", 0.3333, 1.0, 0.1149], ["N", 0.1667, 0.1667, 0.1149], ["N", 0.3333, 0.5, 0.1149], ["N", 0.5, 0.8333, 0.1149], ["N", 0.5, 0.3333, 0.1149], ["N", 0.6667, 0.6667, 0.1149], ["N", 0.8333, 1.0, 0.1149], ["N", 0.6667, 0.1667, 0.1149], ["N", 0.8333, 0.5, 0.1149], ["N", 0.0, 0.8333, 0.1149], ["N", 1.0, 0.3333, 0.1149], ["Ga", 0.1667, 0.6667, 0.1535], ["Ga", 0.3333, 1.0, 0.1535], ["Ga", 0.1667, 0.1667, 0.1535], ["Ga", 0.3333, 0.5, 0.1535], ["Ga", 0.5, 0.8333, 0.1535], ["Ga", 0.5, 0.3333, 0.1535], ["Ga", 0.6667, 0.6667, 0.1535], ["Ga", 0.8333, 1.0, 0.1535], ["Ga", 0.6667, 0.1667, 0.1535], ["Ga", 0.8333, 0.5, 0.1535], ["Ga", 0.0, 0.8333, 0.1535], ["Ga", 1.0, 0.3333, 0.1535], ["N", 0.0, 0.5, 0.1661], ["N", 0.1667, 0.8333, 0.1661], ["N", 0.0, 0.0, 0.1661], ["N", 0.1667, 0.3333, 0.1661], ["N", 0.3333, 0.6667, 0.1661], ["N", 0.3333, 0.1667, 0.1661], ["N", 0.5, 0.5, 0.1661], ["N", 0.6667, 0.8333, 0.1661], ["N", 0.5, 0.0, 0.1661], ["N", 0.6667, 0.3333, 0.1661], ["N", 0.8333, 0.6667, 0.1661], ["N", 0.8333, 0.1667, 0.1661], ["Ga", 0.0, 0.5, 0.2046], ["Ga", 0.1667, 0.8333, 0.2046], ["Ga", 0.0, 0.0, 0.2046], ["Ga", 0.1667, 0.3333, 0.2046], ["Ga", 0.3333, 0.6667, 0.2046], ["Ga", 0.3333, 0.1667, 0.2046], ["Ga", 0.5, 0.5, 0.2046], ["Ga", 0.6667, 0.8333, 0.2046], ["Ga", 0.5, 0.0, 0.2046], ["Ga", 0.6667, 0.3333, 0.2046], ["Ga", 0.8333, 0.6667, 0.2046], ["Ga", 0.8333, 0.1667, 0.2046], ["N", 0.1667, 0.6667, 0.2172], ["N", 0.3333, 1.0, 0.2172], ["N", 0.1667, 0.1667, 0.2172], ["N", 0.3333, 0.5, 0.2172], ["N", 0.5, 0.8333, 0.2172], ["N", 0.5, 0.3333, 0.2172], ["N", 0.6667, 0.6667, 0.2172], ["N", 0.8333, 1.0, 0.2172], ["N", 0.6667, 0.1667, 0.2172], ["N", 0.8333, 0.5, 0.2172], ["N", 0.0, 0.8333, 0.2172], ["N", 1.0, 0.3333, 0.2172], ["H", 0.3333, 1.0, 0.2373], ["H", 0.1667, 0.1667, 0.2373], ["H", 0.3333, 0.5, 0.2373], ["H", 0.5, 0.8333, 0.2373], ["H", 0.6667, 0.6667, 0.2373], ["H", 0.6667, 0.1667, 0.2373], ["H", 0.8333, 0.5, 0.2373], ["H", 0.0, 0.8333, 0.2373], ["H", 1.0, 0.3333, 0.2373], ["Si", 0.8521, 0.3927, 0.6061], ["O", 0.815, 0.5206, 0.784], ["O", 0.139, 0.188, 0.8051], ["O", 0.6049, 0.1719, 0.7358], ["O", 0.9702, 0.9235, 0.7237], ["O", 0.5372, 0.6699, 0.6258], ["O", 0.9785, 0.6871, 0.7462], ["O", 0.6535, 0.3464, 0.9624], ["O", 0.4006, 0.2987, 0.7904], ["O", 0.566, 0.9925, 0.8403], ["O", 0.6825, 0.0188, 0.9256], ["O", 0.9589, 0.9834, 0.588], ["P", 0.4247, 0.4277, 0.771], ["O", 0.5031, 0.3513, 0.8746], ["O", 0.3366, 0.2316, 0.8375], ["P", 0.2962, 0.005, 0.8901], ["Si", 0.3884, 0.6606, 0.617], ["P", 0.2438, 0.9508, 0.7812], ["O", 0.1479, 0.2857, 0.6589], ["P", 0.2857, 0.4052, 0.947], ["O", 0.1461, 0.0744, 0.6356], ["O", 0.3054, 0.3635, 0.8759], ["O", 0.5716, 0.601, 0.7171], ["O", 0.6925, 0.5706, 0.6313], ["O", 0.6498, 0.1139, 0.8839], ["P", 0.9988, 0.8298, 0.9562], ["O", 0.3559, 0.05, 0.713], ["P", 0.5235, 0.9746, 0.8676], ["O", 0.1211, 0.6559, 0.6651], ["O", 0.0002, 0.9641, 0.9642], ["O", 0.3866, 0.9017, 0.678], ["O", 0.3717, 0.0778, 0.6267], ["P", 0.1585, 0.2941, 0.6874], ["P", 0.8253, 0.979, 0.598], ["O", 0.0162, 0.8225, 0.9259], ["O", 0.3889, 0.2293, 0.6637], ["P", 0.4619, 0.0618, 0.7375], ["O", 0.1755, 0.7838, 0.7092], ["O", 0.826, 0.2867, 0.9164], ["O", 0.0807, 0.1569, 0.7041], ["P", 0.8535, 0.6509, 0.6179], ["O", 0.6001, 0.9073, 0.6626], ["O", 0.4781, 0.0181, 0.5886], ["O", 0.8474, 0.2838, 0.6285], ["P", 0.6944, 0.1592, 0.9124], ["O", 0.2293, 0.8175, 0.7878], ["O", 0.5473, 0.0001, 0.9663], ["P", 0.6151, 0.6315, 0.6461], ["O", 0.5609, 0.5533, 0.7762], ["O", 0.2914, 0.4193, 0.765], ["O", 0.311, 0.713, 0.9667], ["P", 0.6791, 0.0025, 0.9562], ["O", 0.8235, 0.1178, 0.6636], ["P", 0.9674, 0.38, 0.7035], ["O", 0.473, 0.4983, 0.8357], ["O", 0.3216, 0.3571, 0.6961], ["Si", 0.1483, 0.8078, 0.9144], ["O", 0.4049, 0.6785, 0.683], ["Si", 0.3797, 0.3069, 0.8988], ["O", 0.2834, 0.3188, 0.9236], ["P", 0.3155, 0.3901, 0.603], ["O", 0.4628, 0.8539, 0.8853], ["O", 0.8115, 0.1323, 0.9663], ["O", 0.9866, 0.4443, 0.5874], ["O", 0.4494, 0.4746, 0.5872], ["Si", 0.9829, 0.8386, 0.7485], ["O", 0.8257, 0.1124, 0.5886], ["P", 0.4452, 0.3673, 0.6801], ["O", 0.8181, 0.6459, 0.5885], ["O", 0.6935, 0.8505, 0.5868], ["O", 0.8637, 0.699, 0.9646], ["O", 0.2153, 0.8865, 0.5903], ["P", 0.4133, 0.3801, 0.8534], ["O", 0.3405, 0.1466, 0.5838], ["P", 0.3485, 0.0252, 0.5966], ["O", 0.5067, 0.3381, 0.9228], ["O", 0.9255, 0.6859, 0.6891], ["O", 0.3052, 0.9496, 0.9184], ["O", 0.4089, 0.0401, 0.8699], ["O", 0.2478, 0.5105, 0.9351], ["O", 0.4211, 0.9007, 0.7287], ["O", 0.4991, 0.4964, 0.6615], ["O", 0.8131, 0.9594, 0.628], ["P", 0.0423, 0.6594, 0.6879], ["O", 0.1554, 0.8652, 0.8833], ["P", 0.2743, 0.2001, 0.8086], ["O", 0.8838, 0.5312, 0.6236], ["O", 0.2789, 0.1312, 0.8947], ["P", 0.7946, 0.238, 0.6574], ["O", 0.3591, 0.3066, 0.6221], ["O", 0.3719, 0.7006, 0.5881], ["O", 0.5632, 0.1562, 0.9273], ["P", 0.3232, 0.8974, 0.7054], ["O", 0.8786, 0.2707, 0.7215], ["O", 0.3815, 0.0502, 0.7631], ["O", 0.6766, 0.8669, 0.9637], ["O", 0.0429, 0.509, 0.9647], ["O", 0.7083, 0.333, 0.5897], ["P", 0.2955, 0.1607, 0.6371], ["P", 0.5839, 0.4848, 0.7273], ["O", 0.3778, 0.7666, 0.638], ["O", 0.8295, 0.7515, 0.7636], ["P", 0.4432, 0.8003, 0.6666], ["Si", 0.1839, 0.6035, 0.9484], ["O", 0.9187, 0.3633, 0.6736], ["O", 0.123, 0.3972, 0.7011], ["O", 0.7019, 0.7551, 0.6628], ["O", 0.1472, 0.6701, 0.9228], ["O", 0.4271, 0.4772, 0.962], ["O", 0.1864, 0.3, 0.587], ["O", 0.131, 0.8308, 0.9666], ["O", 0.2717, 0.0527, 0.8046], ["O", 0.5575, 0.3807, 0.699], ["O", 0.3979, 0.1692, 0.9615], ["O", 0.1683, 0.3071, 0.9656], ["P", 0.5291, 0.2555, 0.9444], ["P", 0.0214, 0.9931, 0.6961], ["O", 0.0097, 0.5339, 0.709], ["O", 0.4686, 0.3633, 0.7437], ["O", 0.7307, 0.5149, 0.7365], ["O", 0.941, 0.7848, 0.6303], ["O", 0.2871, 0.4893, 0.6204], ["Si", 0.7689, 0.9465, 0.6597], ["P", 0.8299, 0.6052, 0.7613], ["O", 0.1241, 0.9517, 0.7642], ["O", 0.1323, 0.9779, 0.684], ["O", 0.8882, 0.9555, 0.6805], ["O", 0.6559, 0.2179, 0.6628]]}, "structure_after_r2scan": {"lattice_angstrom": [[9.567, 5.524, 0.0], [-9.567, 5.524, 0.0], [0.0, 0.0, 50.772]], "sites_fractional": [["Ga", 0.9991, 0.4963, 0.5532], ["Ga", 0.1707, 0.8378, 0.5538], ["Ga", 0.9976, 0.9995, 0.5525], ["Ga", 0.1648, 0.3305, 0.5508], ["Ga", 0.3362, 0.6703, 0.5533], ["Ga", 0.3344, 0.1664, 0.5481], ["Ga", 0.4956, 0.4977, 0.5519], ["Ga", 0.6678, 0.834, 0.551], ["Ga", 0.4999, 0.002, 0.5528], ["Ga", 0.6738, 0.3346, 0.5547], ["Ga", 0.8315, 0.6641, 0.5528], ["Ga", 0.832, 0.1613, 0.5527], ["N", 0.1669, 0.668, 0.5417], ["N", 0.334, 0.9974, 0.5382], ["N", 0.1645, 0.1637, 0.5389], ["N", 0.3305, 0.5015, 0.5395], ["N", 0.5015, 0.8365, 0.5401], ["N", 0.5063, 0.3361, 0.5403], ["N", 0.6636, 0.6639, 0.5402], ["N", 0.8339, 0.9987, 0.5381], ["N", 0.6675, 0.1658, 0.5405], ["N", 0.8355, 0.5009, 0.5398], ["N", 0.0008, 0.8326, 0.5414], ["N", 0.9979, 0.3287, 0.5398], ["Ga", 0.1665, 0.667, 0.5024], ["Ga", 0.3335, 0.9984, 0.5007], ["Ga", 0.1652, 0.1658, 0.5009], ["Ga", 0.3329, 0.5008, 0.5013], ["Ga", 0.5002, 0.8343, 0.5017], ["Ga", 0.5028, 0.3349, 0.5016], ["Ga", 0.6665, 0.6664, 0.5016], ["Ga", 0.8337, 0.0004, 0.5008], ["Ga", 0.6667, 0.1666, 0.5021], ["Ga", 0.8335, 0.4998, 0.5019], ["Ga", 0.0004, 0.8332, 0.5022], ["Ga", 0.9991, 0.3324, 0.5016], ["N", 0.0, 0.5, 0.4889], ["N", 0.1667, 0.8333, 0.4889], ["N", 0.0, 0.0, 0.4889], ["N", 0.1667, 0.3333, 0.4889], ["N", 0.3333, 0.6667, 0.4889], ["N", 0.3333, 0.1667, 0.4889], ["N", 0.5, 0.5, 0.4889], ["N", 0.6667, 0.8333, 0.4889], ["N", 0.5, 0.0, 0.4889], ["N", 0.6667, 0.3333, 0.4889], ["N", 0.8333, 0.6667, 0.4889], ["N", 0.8333, 0.1667, 0.4889], ["Ga", 0.0, 0.5, 0.4503], ["Ga", 0.1667, 0.8333, 0.4503], ["Ga", 0.0, 0.0, 0.4503], ["Ga", 0.1667, 0.3333, 0.4503], ["Ga", 0.3333, 0.6667, 0.4503], ["Ga", 0.3333, 0.1667, 0.4503], ["Ga", 0.5, 0.5, 0.4503], ["Ga", 0.6667, 0.8333, 0.4503], ["Ga", 0.5, 0.0, 0.4503], ["Ga", 0.6667, 0.3333, 0.4503], ["Ga", 0.8333, 0.6667, 0.4503], ["Ga", 0.8333, 0.1667, 0.4503], ["N", 0.1667, 0.6667, 0.4377], ["N", 0.3333, 1.0, 0.4377], ["N", 0.1667, 0.1667, 0.4377], ["N", 0.3333, 0.5, 0.4377], ["N", 0.5, 0.8333, 0.4377], ["N", 0.5, 0.3333, 0.4377], ["N", 0.6667, 0.6667, 0.4377], ["N", 0.8333, 1.0, 0.4377], ["N", 0.6667, 0.1667, 0.4377], ["N", 0.8333, 0.5, 0.4377], ["N", 0.0, 0.8333, 0.4377], ["N", 1.0, 0.3333, 0.4377], ["Ga", 0.1667, 0.6667, 0.3992], ["Ga", 0.3333, 1.0, 0.3992], ["Ga", 0.1667, 0.1667, 0.3992], ["Ga", 0.3333, 0.5, 0.3992], ["Ga", 0.5, 0.8333, 0.3992], ["Ga", 0.5, 0.3333, 0.3992], ["Ga", 0.6667, 0.6667, 0.3992], ["Ga", 0.8333, 1.0, 0.3992], ["Ga", 0.6667, 0.1667, 0.3992], ["Ga", 0.8333, 0.5, 0.3992], ["Ga", 0.0, 0.8333, 0.3992], ["Ga", 1.0, 0.3333, 0.3992], ["N", 0.0, 0.5, 0.3866], ["N", 0.1667, 0.8333, 0.3866], ["N", 0.0, 0.0, 0.3866], ["N", 0.1667, 0.3333, 0.3866], ["N", 0.3333, 0.6667, 0.3866], ["N", 0.3333, 0.1667, 0.3866], ["N", 0.5, 0.5, 0.3866], ["N", 0.6667, 0.8333, 0.3866], ["N", 0.5, 0.0, 0.3866], ["N", 0.6667, 0.3333, 0.3866], ["N", 0.8333, 0.6667, 0.3866], ["N", 0.8333, 0.1667, 0.3866], ["Ga", 0.0, 0.5, 0.348], ["Ga", 0.1667, 0.8333, 0.348], ["Ga", 0.0, 0.0, 0.348], ["Ga", 0.1667, 0.3333, 0.348], ["Ga", 0.3333, 0.6667, 0.348], ["Ga", 0.3333, 0.1667, 0.348], ["Ga", 0.5, 0.5, 0.348], ["Ga", 0.6667, 0.8333, 0.348], ["Ga", 0.5, 0.0, 0.348], ["Ga", 0.6667, 0.3333, 0.348], ["Ga", 0.8333, 0.6667, 0.348], ["Ga", 0.8333, 0.1667, 0.348], ["N", 0.1667, 0.6667, 0.3354], ["N", 0.3333, 1.0, 0.3354], ["N", 0.1667, 0.1667, 0.3354], ["N", 0.3333, 0.5, 0.3354], ["N", 0.5, 0.8333, 0.3354], ["N", 0.5, 0.3333, 0.3354], ["N", 0.6667, 0.6667, 0.3354], ["N", 0.8333, 1.0, 0.3354], ["N", 0.6667, 0.1667, 0.3354], ["N", 0.8333, 0.5, 0.3354], ["N", 0.0, 0.8333, 0.3354], ["N", 1.0, 0.3333, 0.3354], ["H", 0.3333, 1.0, 0.3153], ["H", 0.1667, 0.1667, 0.3153], ["H", 0.3333, 0.5, 0.3153], ["H", 0.5, 0.8333, 0.3153], ["H", 0.6667, 0.6667, 0.3153], ["H", 0.6667, 0.1667, 0.3153], ["H", 0.8333, 0.5, 0.3153], ["H", 0.0, 0.8333, 0.3153], ["H", 1.0, 0.3333, 0.3153], ["Ga", 0.0057, 0.5016, 0.9991], ["Ga", 0.1648, 0.8307, 0.0024], ["Ga", 0.0006, 0.9978, 0.0007], ["Ga", 0.165, 0.3305, 0.0011], ["Ga", 0.3309, 0.6723, 0.0005], ["Ga", 0.3418, 0.1664, 0.9978], ["Ga", 0.488, 0.4975, 0.9979], ["Ga", 0.6676, 0.8336, 0.0002], ["Ga", 0.503, 0.998, 0.0011], ["Ga", 0.6669, 0.3347, 0.9996], ["Ga", 0.8333, 0.6658, 0.0009], ["Ga", 0.8334, 0.1661, 0.0021], ["N", 0.1641, 0.6668, 0.0144], ["N", 0.3358, 0.9996, 0.0119], ["N", 0.172, 0.1636, 0.0116], ["N", 0.3288, 0.5022, 0.0127], ["N", 0.5019, 0.8318, 0.0136], ["N", 0.4996, 0.3371, 0.0115], ["N", 0.6611, 0.6618, 0.0106], ["N", 0.8356, 0.9982, 0.0135], ["N", 0.6666, 0.1699, 0.0133], ["N", 0.8353, 0.499, 0.0115], ["N", 0.9976, 0.832, 0.0145], ["N", 0.9997, 0.3319, 0.0128], ["Ga", 0.1662, 0.6663, 0.0518], ["Ga", 0.3339, 0.0005, 0.0509], ["Ga", 0.1678, 0.1658, 0.0506], ["Ga", 0.3331, 0.5009, 0.051], ["Ga", 0.5, 0.8328, 0.0514], ["Ga", 0.4997, 0.3341, 0.0504], ["Ga", 0.6653, 0.6657, 0.0504], ["Ga", 0.8338, 0.9994, 0.0515], ["Ga", 0.6666, 0.1675, 0.0514], ["Ga", 0.8342, 0.4997, 0.0506], ["Ga", 0.9996, 0.8333, 0.0519], ["Ga", 0.0002, 0.3338, 0.0512], ["N", 0.0, 0.5, 0.0638], ["N", 0.1667, 0.8333, 0.0638], ["N", 0.0, 0.0, 0.0638], ["N", 0.1667, 0.3333, 0.0638], ["N", 0.3333, 0.6667, 0.0638], ["N", 0.3333, 0.1667, 0.0638], ["N", 0.5, 0.5, 0.0638], ["N", 0.6667, 0.8333, 0.0638], ["N", 0.5, 0.0, 0.0638], ["N", 0.6667, 0.3333, 0.0638], ["N", 0.8333, 0.6667, 0.0638], ["N", 0.8333, 0.1667, 0.0638], ["Ga", 0.0, 0.5, 0.1023], ["Ga", 0.1667, 0.8333, 0.1023], ["Ga", 0.0, 0.0, 0.1023], ["Ga", 0.1667, 0.3333, 0.1023], ["Ga", 0.3333, 0.6667, 0.1023], ["Ga", 0.3333, 0.1667, 0.1023], ["Ga", 0.5, 0.5, 0.1023], ["Ga", 0.6667, 0.8333, 0.1023], ["Ga", 0.5, 0.0, 0.1023], ["Ga", 0.6667, 0.3333, 0.1023], ["Ga", 0.8333, 0.6667, 0.1023], ["Ga", 0.8333, 0.1667, 0.1023], ["N", 0.1667, 0.6667, 0.1149], ["N", 0.3333, 1.0, 0.1149], ["N", 0.1667, 0.1667, 0.1149], ["N", 0.3333, 0.5, 0.1149], ["N", 0.5, 0.8333, 0.1149], ["N", 0.5, 0.3333, 0.1149], ["N", 0.6667, 0.6667, 0.1149], ["N", 0.8333, 1.0, 0.1149], ["N", 0.6667, 0.1667, 0.1149], ["N", 0.8333, 0.5, 0.1149], ["N", 0.0, 0.8333, 0.1149], ["N", 1.0, 0.3333, 0.1149], ["Ga", 0.1667, 0.6667, 0.1535], ["Ga", 0.3333, 1.0, 0.1535], ["Ga", 0.1667, 0.1667, 0.1535], ["Ga", 0.3333, 0.5, 0.1535], ["Ga", 0.5, 0.8333, 0.1535], ["Ga", 0.5, 0.3333, 0.1535], ["Ga", 0.6667, 0.6667, 0.1535], ["Ga", 0.8333, 1.0, 0.1535], ["Ga", 0.6667, 0.1667, 0.1535], ["Ga", 0.8333, 0.5, 0.1535], ["Ga", 0.0, 0.8333, 0.1535], ["Ga", 1.0, 0.3333, 0.1535], ["N", 0.0, 0.5, 0.1661], ["N", 0.1667, 0.8333, 0.1661], ["N", 0.0, 0.0, 0.1661], ["N", 0.1667, 0.3333, 0.1661], ["N", 0.3333, 0.6667, 0.1661], ["N", 0.3333, 0.1667, 0.1661], ["N", 0.5, 0.5, 0.1661], ["N", 0.6667, 0.8333, 0.1661], ["N", 0.5, 0.0, 0.1661], ["N", 0.6667, 0.3333, 0.1661], ["N", 0.8333, 0.6667, 0.1661], ["N", 0.8333, 0.1667, 0.1661], ["Ga", 0.0, 0.5, 0.2046], ["Ga", 0.1667, 0.8333, 0.2046], ["Ga", 0.0, 0.0, 0.2046], ["Ga", 0.1667, 0.3333, 0.2046], ["Ga", 0.3333, 0.6667, 0.2046], ["Ga", 0.3333, 0.1667, 0.2046], ["Ga", 0.5, 0.5, 0.2046], ["Ga", 0.6667, 0.8333, 0.2046], ["Ga", 0.5, 0.0, 0.2046], ["Ga", 0.6667, 0.3333, 0.2046], ["Ga", 0.8333, 0.6667, 0.2046], ["Ga", 0.8333, 0.1667, 0.2046], ["N", 0.1667, 0.6667, 0.2172], ["N", 0.3333, 1.0, 0.2172], ["N", 0.1667, 0.1667, 0.2172], ["N", 0.3333, 0.5, 0.2172], ["N", 0.5, 0.8333, 0.2172], ["N", 0.5, 0.3333, 0.2172], ["N", 0.6667, 0.6667, 0.2172], ["N", 0.8333, 1.0, 0.2172], ["N", 0.6667, 0.1667, 0.2172], ["N", 0.8333, 0.5, 0.2172], ["N", 0.0, 0.8333, 0.2172], ["N", 1.0, 0.3333, 0.2172], ["H", 0.3333, 1.0, 0.2373], ["H", 0.1667, 0.1667, 0.2373], ["H", 0.3333, 0.5, 0.2373], ["H", 0.5, 0.8333, 0.2373], ["H", 0.6667, 0.6667, 0.2373], ["H", 0.6667, 0.1667, 0.2373], ["H", 0.8333, 0.5, 0.2373], ["H", 0.0, 0.8333, 0.2373], ["H", 1.0, 0.3333, 0.2373], ["Si", 0.8548, 0.3995, 0.6065], ["O", 0.8434, 0.5798, 0.7914], ["O", 0.1488, 0.2261, 0.8131], ["O", 0.6093, 0.187, 0.7387], ["O", 0.9579, 0.9493, 0.7251], ["O", 0.5339, 0.6822, 0.6258], ["O", 0.9756, 0.7229, 0.7485], ["O", 0.6592, 0.3431, 0.9629], ["O", 0.3951, 0.3379, 0.7911], ["O", 0.5567, 0.9627, 0.843], ["O", 0.6872, 0.021, 0.9258], ["O", 0.9601, 0.9934, 0.5882], ["P", 0.3769, 0.4216, 0.7674], ["O", 0.5231, 0.3515, 0.8766], ["O", 0.3699, 0.2647, 0.8377], ["P", 0.2999, 0.0096, 0.8907], ["Si", 0.3843, 0.6701, 0.6174], ["P", 0.2429, 0.9817, 0.7811], ["O", 0.1443, 0.3002, 0.658], ["P", 0.2882, 0.4066, 0.9467], ["O", 0.1319, 0.0752, 0.6362], ["O", 0.3422, 0.3927, 0.8773], ["O", 0.5826, 0.6399, 0.7193], ["O", 0.681, 0.5731, 0.6313], ["O", 0.6541, 0.1111, 0.884], ["P", 0.9972, 0.8278, 0.9561], ["O", 0.3624, 0.0661, 0.7139], ["P", 0.5213, 0.9641, 0.8704], ["O", 0.1138, 0.6711, 0.6664], ["O", 0.9988, 0.9622, 0.9642], ["O", 0.3877, 0.9149, 0.6789], ["O", 0.3576, 0.0791, 0.6268], ["P", 0.1579, 0.3126, 0.6864], ["P", 0.8246, 0.985, 0.5982], ["O", 0.0139, 0.8205, 0.9259], ["O", 0.3724, 0.233, 0.6631], ["P", 0.4661, 0.0775, 0.7384], ["O", 0.1792, 0.7986, 0.7108], ["O", 0.8277, 0.2888, 0.9169], ["O", 0.0679, 0.1765, 0.7033], ["P", 0.8373, 0.6483, 0.6174], ["O", 0.5966, 0.9165, 0.6622], ["O", 0.4723, 0.0234, 0.5891], ["O", 0.8591, 0.2955, 0.6288], ["P", 0.6983, 0.1603, 0.9123], ["O", 0.2125, 0.8441, 0.7891], ["O", 0.5493, 0.002, 0.9662], ["P", 0.6053, 0.6365, 0.6464], ["O", 0.5103, 0.5775, 0.7689], ["O", 0.2377, 0.3982, 0.7631], ["O", 0.3126, 0.7122, 0.9665], ["P", 0.6808, 0.0032, 0.9562], ["O", 0.823, 0.1265, 0.6643], ["P", 0.966, 0.3952, 0.7037], ["O", 0.5305, 0.5307, 0.8404], ["O", 0.3163, 0.3666, 0.6957], ["Si", 0.1484, 0.8104, 0.9141], ["O", 0.4024, 0.6917, 0.6839], ["Si", 0.3939, 0.3139, 0.8996], ["O", 0.2887, 0.319, 0.9239], ["P", 0.309, 0.3971, 0.6032], ["O", 0.461, 0.855, 0.8906], ["O", 0.8131, 0.1322, 0.9666], ["O", 0.9913, 0.4609, 0.5879], ["O", 0.4436, 0.4793, 0.5874], ["Si", 0.9832, 0.8768, 0.7502], ["O", 0.8208, 0.1159, 0.5884], ["P", 0.4439, 0.3741, 0.6801], ["O", 0.7969, 0.6328, 0.5879], ["O", 0.6955, 0.8543, 0.5868], ["O", 0.8623, 0.6975, 0.9647], ["O", 0.2101, 0.8902, 0.5901], ["P", 0.4533, 0.4046, 0.8557], ["O", 0.3348, 0.1504, 0.5836], ["P", 0.3416, 0.0296, 0.597], ["O", 0.5146, 0.3449, 0.9245], ["O", 0.9297, 0.7135, 0.692], ["O", 0.3017, 0.9547, 0.9195], ["O", 0.4148, 0.0399, 0.8714], ["O", 0.2493, 0.5106, 0.9345], ["O", 0.4255, 0.9165, 0.73], ["O", 0.4844, 0.5046, 0.6605], ["O", 0.8104, 0.969, 0.628], ["P", 0.0394, 0.6775, 0.6896], ["O", 0.1588, 0.8715, 0.8834], ["P", 0.2817, 0.2315, 0.8117], ["O", 0.8722, 0.5327, 0.624], ["O", 0.2873, 0.1395, 0.8944], ["P", 0.7931, 0.2448, 0.657], ["O", 0.3446, 0.307, 0.6215], ["O", 0.3687, 0.7094, 0.5883], ["O", 0.5641, 0.1568, 0.9268], ["P", 0.3265, 0.9116, 0.7065], ["O", 0.8862, 0.2883, 0.7228], ["O", 0.3828, 0.0686, 0.764], ["O", 0.6768, 0.8669, 0.9638], ["O", 0.0463, 0.5092, 0.9645], ["O", 0.7126, 0.3313, 0.5893], ["P", 0.281, 0.1635, 0.6377], ["P", 0.5763, 0.5552, 0.7414], ["O", 0.3708, 0.7743, 0.6386], ["O", 0.8446, 0.8003, 0.7698], ["P", 0.4403, 0.8111, 0.667], ["Si", 0.1859, 0.6044, 0.9477], ["O", 0.9062, 0.3722, 0.6746], ["O", 0.1232, 0.4192, 0.6994], ["O", 0.6972, 0.7618, 0.6625], ["O", 0.1496, 0.6735, 0.9226], ["O", 0.4286, 0.4811, 0.9621], ["O", 0.1795, 0.311, 0.5869], ["O", 0.129, 0.8288, 0.9667], ["O", 0.2757, 0.0878, 0.8044], ["O", 0.559, 0.3868, 0.6955], ["O", 0.403, 0.1695, 0.9619], ["O", 0.171, 0.3089, 0.9654], ["P", 0.5343, 0.2552, 0.9449], ["P", 0.0166, 0.0141, 0.6971], ["O", 0.0013, 0.5474, 0.7098], ["O", 0.4546, 0.3911, 0.7431], ["O", 0.7148, 0.5556, 0.7484], ["O", 0.9281, 0.7873, 0.6276], ["O", 0.284, 0.4986, 0.6205], ["Si", 0.7652, 0.9536, 0.6597], ["P", 0.8432, 0.6522, 0.7678], ["O", 0.131, 0.9937, 0.7636], ["O", 0.1337, 0.0007, 0.6878], ["O", 0.8847, 0.9624, 0.6805], ["O", 0.6504, 0.2181, 0.6593]]}, "definitions": "The barrier for holes is the channel's valence edge less the insulator's, and that for electrons is the insulator's conduction edge less the channel's. By our own rule, the glass's valence edge passes over one filled level for every 20 anions, which in oxides usually puts it 0.2 to 0.7 eV under the highest, and with nitrogen can put it further. Its conduction edge passes over up to as many empty levels that are spread over fewer than ten atoms.", "run_times": ["r²SCAN and HSE06 on the channel's crystal (4 atoms): 11 s on 16 vCPUs (Intel Xeon).", "melt, quench and vibrations of the glass with PET-MAD, 6 runs (119 atoms): 2,525 to 2,698 s each on 4 vCPUs (AMD EPYC).", "r²SCAN relaxation of the glass in the DFT code, 6 runs (119 atoms): 355 to 2,141 s each on 16 vCPUs (AMD EPYC, Intel Xeon).", "levels of the glass in the DFT code, once with HSE06 and twice with dielectric-dependent PBE0, 6 runs (119 atoms): 327 to 801 s each on 16 vCPUs (AMD EPYC, Intel Xeon).", "melt and quench of the insulator on the channel with PET-MAD, 10 runs (296 atoms): 1,515 to 5,559 s each on 16 vCPUs (AMD EPYC).", "r²SCAN relaxation of the stack in the DFT code, 10 runs (386 atoms): 721 to 1,367 s each on 16 vCPUs (AMD EPYC, Intel Xeon)."]}